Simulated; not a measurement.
{"film": "amorphous InGaZnO₄ (cooled at 3 K/ps)", "defect": "one H in an oxygen vacancy", "method": "Plane-wave PAW DFT in VASP 6.6.1, with the potentials In_d, Ga_d_GW, Zn, O and H, at 450 eV, in a periodic amorphous cell of about 72 metal atoms, made self-consistent at the one k-point (¼, ¼, ¼). Each run begins with a rough one in PBEsol, which in a charged cell gives a BRMIX warning, as it starts from neutral atoms. Every run is a single point at a structure that r²SCAN relaxed in our DFT code, in a cell that a learned potential had quenched. A defect's structure is a minimum from a search about one site. It needn't be the lowest there, nor its charge the stable one. The cell has one defect for about 100 O, and a uniform background cancels any charge. Its O are matched to the perfect film's by the least movement, which also names any vacant site, and a distance from the defect is from the nearest of that site and its H. r²SCAN and LAK are meta-GGAs, and HSE06 is a screened hybrid. A quadrupole coupling, as NMR sees it, is C_Q = eQV_zz/h, where V_zz is the largest principal value in size of the electric field gradient at the nucleus, with the atoms at rest and no spin. η is that tensor's asymmetry, from 0 to 1, and near 1 the sign of C_Q means little. Q is 2.85783 for ²H, −25.58 for ¹⁷O, 772 for ¹¹⁵In, 107 for ⁷¹Ga and 122 for ⁶⁷Zn, in mb (Pyykkö, Mol. Phys. 116, 1328, 2018), the last good to 8%. The cores are frozen, so their polarisation is left out. The atoms described are any H, any hydroxyl's O, the nearest metal to any H on metal and, where electrons are trapped, the nearby metal or pair of metals whose spheres gain most s electrons in r²SCAN. Beside an H, those must also match the metals that hold the electrons in our DFT code. If that leaves no O or no metal, the most changed one is added, which is that within 4 Å whose 1s level the defect moves most, up or down. In, Ga and Zn count as bonded to O within 2.65, 2.35 and 2.5 Å, and to H within 2.45, 2.2 and 2.25, and H to O within 1.3.", "film's_making": "The film is modelled by 8 cubic, periodic and stoichiometric cells of 168 atoms, with no surface and no hydrogen of their own. A learned potential cooled each from a melt, at 3 K/ps from 1,900 to 700 K, at no pressure. r²SCAN relaxed the cells to zero pressure, though a cube keeps a shear stress of about 1 GPa, and aged them: it put a vacancy (neutral, and +2) or a proton at each O, or a hydride beside each metal atom, relaxed, undid that and relaxed again, and kept any form that was over 0.04 eV lower with no O–O or metal–metal bond. A wider search can still find lower ones. A sputtered or ALD film isn't made so, and its structure may differ.", "known_errors": "Against PySCF's r²SCAN with all electrons in 11 small molecules, the gradients at In, Ga and Zn were on average 10 to 12% too small with the usual potentials, and 2 to 4% with semicore ones, which free the next s and p shells. With either they were about 4% too small at O, and 3% too large at H. In four cells of amorphous InGaZnO₄, semicore potentials raised In's by 10%, Ga's by 9% and Zn's by 4%. No value here is corrected for that. In five defects' cells with the usual potentials, a cutoff of 600 eV or four k-points moved an element's in r²SCAN by under 1% on average. No larger cell was tried, and no second code has repeated a film.", "lab_check": "Against seven measured couplings of Zn, Ga and O in crystalline oxides and hydroxides, r²SCAN's median miss was 20%, which misses our bar of 15%, LAK's 20% and HSE06's 18%. r²SCAN's were 20 to 26% too small at three Ga, 43% at the one Zn, and up to 17% too large at three O. With semicore potentials, which we tried afterwards, its median miss was 18%. We found none at In or H, or in a film.", "series": "Quadrupole couplings: single H atoms in oxygen vacancies in amorphous InGaZnO₄ (cooled at 3 K/ps)", "cell": {"name": "cell 6, site 148", "atoms_with_no_defect": "In24 Ga24 Zn24 O96", "side_Å": 12.9, "film's_density_g/cm³": 5.88}, "charge": "+1", "hydrogen_is": "H on metal", "metals_about_the_vacant_site_in_the_perfect_film": "InGaZn", "atoms_within_4_Å_of_the_defect_or_described_below,_by_their_numbers_in_this_cell,_xyz_in_Å": "the vacant site: 0.29 -0.06 0.05; H 167: 0.00 0.00 0.00; Ga 47: -0.63 -0.08 -1.58; Zn 56: -0.48 1.04 1.37; In 13: 1.54 -1.73 0.66; O 115: -0.39 -2.68 0.56; O 155: -0.82 1.61 -2.19; O 147: -0.26 2.82 0.61; O 103: -2.23 -0.99 -1.60; O 113: 0.55 -0.75 -2.80; O 140: 3.01 -0.32 1.24; O 117: -2.25 0.81 2.14; O 112: 2.23 -2.27 -1.26; O 127: 0.27 0.97 3.12; O 153: 2.53 2.39 -0.22; O 108: 0.78 -1.92 2.79; Ga 25: -0.51 3.11 -1.24; Ga 34: 3.68 0.99 0.06; Ga 38: -0.92 -2.74 2.33", "nuclei": [{"nucleus": "²H of atom 167", "is": "an H on metal", "neighbours_(and_how_many_O_each_metal_has)": "Ga at 1.70 Å (3 O), Zn at 1.79 Å (3 O), In at 2.41 Å (5 O); nearest O at 2.76 and 2.84 Å", "C_Q_MHz": {"r²SCAN": 0.056, "LAK": 0.058, "HSE06": 0.059}, "η": {"r²SCAN": 0.58, "LAK": 0.59, "HSE06": 0.59}}, {"nucleus": "¹⁷O of atom 115", "is": "the most changed O within 4 Å", "neighbours_(and_how_many_O_each_metal_has)": "Ga at 1.85 Å (4 O), Zn at 1.90 Å (3 O), In at 2.15 Å (5 O)", "from_the_defect_Å": 2.75, "in_the_perfect_film": "Ga at 1.84 Å (4 O), Zn at 1.88 Å (3 O), In at 2.20 Å (6 O)", "moved_from_there_Å": 0.22, "in_the_perfect_film_in_r²SCAN": {"C_Q_MHz": 5.33, "η": 0.22}, "C_Q_MHz": {"r²SCAN": 5.28, "LAK": 4.85, "HSE06": 5.5}, "η": {"r²SCAN": 0.33, "LAK": 0.35, "HSE06": 0.33}}, {"nucleus": "⁷¹Ga of atom 47", "is": "the nearest metal to an H on metal", "neighbours": "O at 1.80, 1.83 and 1.83 Å; H at 1.70 Å; nearest metal Zn at 3.16 Å", "from_the_defect_Å": 1.7, "in_the_perfect_film": "O at 1.82, 1.82, 1.86 and 1.86 Å; nearest metal Ga at 3.19 Å", "moved_from_there_Å": 0.08, "in_the_perfect_film_in_r²SCAN": {"C_Q_MHz": -8.2, "η": 0.98}, "C_Q_MHz": {"r²SCAN": 12.2, "LAK": 12.2, "HSE06": 13.2}, "η": {"r²SCAN": 0.64, "LAK": 0.63, "HSE06": 0.63}}], "other_atoms_within_4_Å": {"columns": "the atom (and its neighbours), its distance from the defect in Å, C_Q in MHz in the perfect film in r²SCAN, the same here in r²SCAN, LAK and HSE06, and η here in r²SCAN", "rows": ["Zn 56 (3 O and 1 H, was 4 O) 1.79 -16.6 18.7 18.6 18.9 0.69", "In 13 (5 O and 1 H, was 6 O) 2.17 -241 168 169 181 0.48", "O 155 (Ga2Zn) 2.84 5.20 5.27 4.93 5.48 0.35", "O 147 (InGaZn2) 2.90 1.56 -1.26 -1.21 -1.30 0.79", "O 103 (InGa2) 2.91 5.62 5.50 5.19 5.67 0.27", "O 113 (InGa2) 2.95 5.87 5.66 5.35 5.88 0.59", "O 140 (In2Ga, was In2Ga2) 2.98 -2.16 4.01 3.71 4.28 0.34", "O 117 (InGaZn2) 3.21 2.57 2.66 2.45 2.73 0.44", "O 112 (In3Zn) 3.22 2.52 2.81 2.66 2.89 0.89", "O 127 (InGaZn) 3.24 3.41 3.64 3.44 3.79 0.36", "O 153 (InGaZn) 3.32 5.40 4.94 4.59 5.15 0.89", "O 108 (In2Ga2) 3.35 2.58 2.40 2.28 2.48 0.20", "Ga 25 (4 O) 3.38 18.2 18.4 18.4 19.0 0.47", "Ga 34 (4 O) 3.54 11.5 14.4 14.5 15.2 0.26", "Ga 38 (4 O) 3.71 -25.9 -24.8 -24.9 -26.2 0.66"]}, "run_times": ["r²SCAN ground state, with core levels and field gradients, in VASP, 2 runs (168 atoms): 749 to 799 s each on 16 vCPUs (AMD EPYC, Intel Xeon).", "LAK ground state, with core levels and field gradients, in VASP (168 atoms): 960 s on 16 vCPUs (Intel Xeon).", "HSE06 ground state, with core levels and field gradients, in VASP (168 atoms): 2,820 s on 16 vCPUs (AMD EPYC)."]}